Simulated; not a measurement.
{"formula": "Fe4Ti2O9", "space_group": "Cc", "property": "band gap", "method": {"name": "HSE06, without phonons or spin–orbit coupling", "program": "dft", "known_error": "In our tests on 44 magnetic insulators of 3d metals, HSE06 missed the measured gap, mostly an edge of absorption, by 0.7 eV on average, and was usually too wide."}, "notes": ["Those differ slightly, which adds to the error of any difference between the runs, and can by itself fail a check.", "Coordinates of k are in the reciprocal axes of the conventional cell.", "The remaining notes are on the crystal's structure and ground state.", "r²SCAN+U can choose the wrong magnetic order, or give one to a crystal that really has none."], "structure": {"cell": {"a": 9.684, "b": 5.086, "c": 12.725, "beta": 93.93}, "sites": [["Fe", "4a", 0, 0.0061, 0], ["Fe", "4a", 0.0555, 0.0017, 0.2379], ["Fe", "4a", 0.1686, 0.4892, 0.832], ["Fe", "4a", 0.3406, -0.0125, 0.6649], ["Ti", "4a", 0.2189, 0.4895, 0.5707], ["Ti", "4a", 0.3863, 0.0024, 0.3955], ["O", "4a", 0.019, 0.1885, 0.8665], ["O", "4a", 0.0783, 0.3472, 0.4776], ["O", "4a", 0.1388, 0.1827, 0.0962], ["O", "4a", 0.191, 0.2959, 0.6889], ["O", "4a", 0.245, 0.1325, 0.3085], ["O", "4a", 0.3121, 0.3283, 0.9356], ["O", "4a", 0.3573, 0.1987, 0.5215], ["O", "4a", 0.409, 0.3731, 0.1356], ["O", "4a", 0.481, 0.1579, 0.7739]], "relaxed_in": "r²SCAN+U (U = 2.5 eV on Fe and 1.4 eV on Ti)", "starting_structure": "a calculated one from the Materials Project"}, "values": {"band_gap_eV": 1.54, "gap_type": "indirect, but nearly direct", "valence_top_at": "zone-boundary point k = (1, 0, 0)", "conduction_bottom_at": "Γ", "least_direct_gap_eV": 1.56, "least_direct_gap_at": "Γ", "sizes_of_the_largest_moments_within_atomic_spheres_μB": {"Fe": 3.96, "O": 0.14}}, "ground_state": {"method": "r²SCAN+U", "program": "dft", "energy_above_hull_meV_per_atom": 27, "band_gap_eV": 1.06, "magnetic_order": "antiferromagnetic"}, "run_times": {"this_property": ["HSE06 single point with band energies (30 atoms, 30 k-points, bands at 6 k-points, spin-polarised): 3.3 min on 16 vCPUs (AMD EPYC).", "PBEsol+U single point, 2 runs (30 atoms, 9 k-points, spin-polarised): 43 s to 2.0 min each on 4 vCPUs.", "PBEsol+U search for the lowest filling of the orbitals (30 atoms, 9 k-points, spin-polarised, light settings): 1.7 min on 4 vCPUs (AMD EPYC).", "HSE06 single point with band energies (30 atoms, 30 k-points, bands at 9 k-points, spin-polarised): 15 min on 16 vCPUs (AMD EPYC 9R45).", "Together these used 5.2 vCPU-hours."]}}